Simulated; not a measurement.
{"formula": "Ti2MnPdPt2Al2", "space_group": "P-4m2", "property": "magnetic ground state among collinear orders", "method": {"name": "r²SCAN", "program": "dft", "known_error": "On metals of V to Ni other than oxides and halides in our tests, it told rightly whether a magnet has a net moment or is an antiferromagnet in 82 of 96, made strong magnets' net moments 14% too large on average, and gave moments to 13 of 22 that have no magnetic order. Its competing phases and elements may have used any of our builds. Put on one zero, their energies agreed within 0.13 meV per atom in nine of ten, but about one magnetic run in fifty ended in another state."}, "notes": ["The moments are spins alone, and a site's is that within a sphere whose radius is about 0.4 of its atom's shortest bond.", "A label such as Pt2 counts that element's sites, in the structure's order.", "The values with spin–orbit coupling rest on a further run, with no atom moved and the spins started along c. All the others leave it out.", "Plain r²SCAN's moments in the antiferromagnetic metals that we tested were about right where the measured ones are large, but 1 to 2 μB too high where those are about 2 μB or less. Plain r²SCAN also gives moments, small or large, to many metals that have no magnetic order."], "caution": "Some of these results are doubtful; see the notes after them.", "values": {"magnetic_order": "antiferromagnetic", "kind_of_order_is_decided_in_this_method": true, "net_moment_μB_per_formula_unit": 0.0, "site_moments_μB": {"Mn": [3.27, -3.27], "Pt2": [0.06, -0.06]}, "with_spin_orbit": {"sizes_of_spin_moments_μB": {"Mn": 3.28}}, "without_it_on_the_same_k_points": {"sizes_of_spin_moments_μB": {"Mn": 3.28}}, "list_of_orders": [{"order": "the ground state's order (spins opposed in all of the Mn–Mn pairs at 4.37 Å and none at 6.19 Å)", "energy_meV_per_magnetic_atom": -97}, {"order": "spins opposed in all of the Mn–Mn pairs at 4.37 Å and all at 6.19 Å", "energy_meV_per_magnetic_atom": -47}, {"order": "parallel spins", "energy_meV_per_magnetic_atom": 0}, {"order": "spins opposed in none of the Mn–Mn pairs at 4.37 Å and all at 6.19 Å", "energy_meV_per_magnetic_atom": 35}]}, "structure": {"cell": {"a": 4.368, "c": 6.194}, "sites": [["Ti", "2g", 0, 0.5, 0.2455], ["Mn", "1a", 0, 0, 0], ["Pd", "1c", 0.5, 0.5, 0.5], ["Pt", "1b", 0.5, 0.5, 0], ["Pt", "1d", 0, 0, 0.5], ["Al", "2g", 0, 0.5, 0.748]], "relaxed_in": "r²SCAN", "starting_structure": "a calculated one from the Open Quantum Materials Database"}, "ground_state": {"method": "r²SCAN", "program": "dft", "energy_above_hull_meV_per_atom": 47}, "notes_on_the_results": {"notes": ["By their coarse meshes of k-points, the list's energies can be several meV off.", "Spins are opposed in all of the Mn–Mn pairs at 4.37 Å and in none at 6.18 Å. The spins form alternating (110) layers, 3.1 Å apart.", "This is the lowest state found from 16 collinear starts. The list's distances and energies, per Mn, are from rougher runs with fewer k-points, on one structure close to the final one. With the two compared states relaxed and with the full k-points, this state lies 98 meV per Mn below parallel spins. The list leaves out further states, from +55 up."]}}